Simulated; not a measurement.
{"formula": "LaSbS2Br2", "space_group": "P2_1/c", "property": "a calculation that gave no result", "of": "an insulator's band gap by Slater's half-occupation idea, a semilocal stand-in for GW", "method": {"name": "the DFT-1/2 method, starting from the crystal as relaxed in r²SCAN+rVV10", "program": "VASP 6.6.1", "in_general": "Ferreira, Marques and Teles's method (2008) adds to PBEsol the change in an atom's potential on losing half an electron, cut off to give the widest gap. It is self-consistent, without spin–orbit coupling. Against Tran and Blaha's measured gaps (2017), ours average 0.3 eV too wide for 32 semiconductors (at worst 1.0), and too narrow for five wide-gap oxides (0.5), seven wide-gap halides (1.0), and copper(I) oxide and halides (0.9). Quantum ESPRESSO 7.5's atomic code gives that change in the potential, and VASP the levels. Our own scripts trim the change, add it to the PAW data, choose the shells and radii, and find the band edges."}, "notes": ["Its times may leave out other runs that it had begun."], "structure": {"cell": {"a": 8.796, "b": 9.226, "c": 17.235, "beta": 104.43}, "sites": [["La", "4e", 0.1125, 0.1307, 0.2354], ["La", "4e", 0.3775, 0.6239, 0.256], ["Sb", "4e", 0.2277, 0.6584, 0.9462], ["Sb", "4e", 0.2328, 0.0464, 0.9569], ["S", "4e", 0.0287, 0.6498, 0.4492], ["S", "4e", 0.1613, 0.6699, 0.8017], ["S", "4e", 0.1644, 0.0703, 0.8121], ["S", "4e", 0.4262, 0.6481, 0.4483], ["Br", "4e", 0.0532, 0.617, 0.1261], ["Br", "4e", 0.3375, 0.5668, 0.6573], ["Br", "4e", 0.3419, 0.1801, 0.6647], ["Br", "4e", 0.4223, 0.1208, 0.3685]], "relaxed_in": "r²SCAN+rVV10", "starting_structure": "a measured one from the Crystallography Open Database"}, "notes_on_the_results": {"notes": ["It was stopped before it finished."]}, "run_times": {"this_calculation": ["VASP, PBEsol-1/2 ground state and band-edge search, with the coarser runs that choose the correction, unfinished (48 atoms, 12 k-points): 20 h on 16 vCPUs (Intel Xeon)."]}}